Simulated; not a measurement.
{"formula": "Ba2MgAg6Ga", "space_group": "R-3m", "property": "relaxed structure and formation energy", "method": {"name": "r²SCAN", "program": "dft", "known_error": "On alloys and other crystals with few anions or none in our tests, it missed measured formation enthalpies by 0.05 eV per atom and volumes by 1.5% on average. Its competing phases and elements may have used any of our builds. Put on one zero, their energies agreed within 0.13 meV per atom in nine of ten, but about one magnetic run in fifty ended in another state."}, "notes": ["A learned potential took the relaxation's first steps, and DFT finished it. No distortion of lower symmetry was looked for, except any that an order of spins or orbitals brings, so the crystal may be unstable against one.", "The hull is built from a list of measured and predicted phases of these elements, in the same method. Most of those were relaxed by a learned potential and then loosely by DFT, which in a few left the potential's cell as it was.", "In our tests the cohesive energies of 22 transition metals missed by 0.4 eV per atom on average, and a compound carries its elements' errors in proportion.", "The states at the Fermi level are averaged over about 0.1 eV.", "The formation energy is relative to bcc Ba, hcp Mg, fcc Ag and α-Ga.", "Our list of phases has no other structure of this formula, so none was compared."], "values": {"formation_energy_eV_per_atom": -0.181, "energy_above_hull_meV_per_atom": 88, "cohesive_energy_eV_per_atom": 2.77, "band_gap_eV": 0.0, "states_at_fermi_level_per_eV_per_atom": 0.48, "unenhanced_sommerfeld_coefficient_mJ_per_K2_per_mol_of_atoms": 1.14, "density_g_per_cm3": 6.51, "volume_Å3_per_atom": 25.91, "magnetic_order": "none", "dimensions_of_bonding": 3, "is_polar": false, "nearest_neighbours_Å": {"Ag–Ga": 2.56, "Mg–Ag": 2.74, "Ba–Ag": 3.49}, "neighbours": {"Ba": "12 Ag (3 at 3.49, 6 at 3.78 and 3 at 3.86 Å), 1 Ga at 3.87 Å, 3 Mg at 4.12 Å and 3 Ba at 4.36 Å", "Mg": "6 Ag at 2.74 Å and 6 Ba at 4.12 Å [icosahedron]", "Ag": "1 Ga at 2.56 Å, 1 Mg at 2.74 Å, 4 Ag (2 at 2.82 and 2 at 2.96 Å) and 4 Ba (1 at 3.49, 2 at 3.78 and 1 at 3.86 Å)", "Ga": "6 Ag at 2.56 Å and 2 Ba at 3.87 Å"}, "lowest_mixture_of_other_formulas": [{"formula": "BaAg2", "space_group": "P6/mmm", "share_of_atoms": 0.45, "formation_energy_eV_per_atom": -0.291, "structure_is_from": "the Materials Project"}, {"formula": "MgAg3", "space_group": "Cmcm", "share_of_atoms": 0.4, "formation_energy_eV_per_atom": -0.13, "structure_is_by_analogy": true}, {"formula": "BaGa2", "space_group": "P6/mmm", "share_of_atoms": 0.15, "formation_energy_eV_per_atom": -0.577, "structure_is_from": "the Materials Project"}], "energy_above_that_mixture_meV_per_atom": 88}, "structure": {"cell": {"a": 7.002, "c": 18.309}, "sites": [["Ba", "6c", 0, 0, 0.2889], ["Mg", "3a", 0, 0, 0], ["Ag", "18h", 0.1343, 0.8657, 0.12], ["Ga", "3b", 0, 0, 0.5]], "relaxed_in": "r²SCAN", "before_relaxation": {"source": "a calculated one from the Alexandria database", "space_group": "R-3m", "cell": {"a": 7.08, "c": 18.412}, "sites": [["Ba", "6c", 0, 0, 0.288], ["Mg", "3a", 0, 0, 0], ["Ag", "18h", 0.135, 0.865, 0.1187], ["Ga", "3b", 0, 0, 0.5]]}}, "notes_on_the_results": {"notes": ["The BaAg₂ in the mixture lies 7 meV per atom below a measured form, which is in space group Imma (COD 2009180).", "No lower state came from starting with parallel spins."]}, "run_times": {"relaxation_and_ground_state": ["The learned potential PET-MAD, first guess at the structure, which DFT may not use (10 atoms): 10 s on 4 vCPUs (AMD EPYC).", "r²SCAN single point, 5 runs (10 atoms): from 10 s (5×5×5 k-mesh, light settings) to 22 s (7×7×7 k-mesh) on 4 vCPUs (Intel Xeon), summing to 86 s.", "r²SCAN relaxation, 2 runs (10 atoms): 6 s (162 k-points, 5 steps) and 13 s (7×7×7 k-mesh, 4 steps) on 16 vCPUs.", "r²SCAN single point with band energies (10 atoms, 6×6×6 k-mesh, bands at 111 k-points): 27 s on 16 vCPUs (Intel Xeon).", "Together these used 19 vCPU-minutes."]}}